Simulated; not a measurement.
{"formula": "ZnSiF6", "space_group": "R-3", "property": "lattice thermal conductivity", "of": {"temperature_K": 600}, "method": {"name": "the phonons' Boltzmann equation with three-phonon, four-phonon and isotope scattering, and wave-like tunnelling between branches, on forces from r²SCAN", "program": "The DFT code, phono3py 4.13 and FourPhonon 1.3, with our own scripts for the force constants", "known_error": "In our test of r²SCAN near 300 K on 7 crystals with such strongly damped phonons, it was typically a factor of 1.4 from the measured value, and mostly too low."}, "notes": ["The crystal is taken as perfectly ordered, and any mixing of its elements on one kind of site, as in a solid solution, would usually lower the conductivity, and greatly if their masses differ widely.", "The conductivity is a mean over directions, for the perfect lattice as it is at 0 K, whether or not that survives to this temperature.", "The force constants were fitted to the forces in 170 randomly displaced supercells, with Born charges found by perturbation theory with r²SCAN.", "The strongest bonds set the cubic forces' share, which says little of a loosely held atom.", "The carriers' medians are weighted by the heat that each mode carries, and that of the free path needn't be the product of the other two. These medians follow whichever modes still carry the heat, so more scattering can raise them.", "Branches are counted from the lowest at each wavevector.", "The phonons' mesh has 1,089 wavevectors, and a listed mode's share of the heat is that of all its equivalent wavevectors together. The modes nearest Γ also stand for the longer waves that the mesh misses, so their shares, and those of the lowest frequencies, depend on the mesh. The four-phonon rates are sampled at random, so the lifetime and share of a mode that is scattered mostly that way can be far off.", "Tunnelling between branches is in the conductivity, and is left out of the shares of the heat and of the medians.", "Wavevectors q are in the reciprocal axes of the conventional cell.", "The remaining notes are on the crystal's structure and ground state.", "The gap of a halide in r²SCAN is typically 25 to 35% too narrow, by our tests."], "caution": "Some of these results are doubtful; see the notes after them.", "structure": {"cell": {"a": 4.873, "c": 12.89}, "sites": [["Zn", "3a", 0, 0, 0], ["Si", "3b", 0, 0, 0.5], ["F", "18f", 0.0342, 0.4015, 0.2424]], "relaxed_in": "r²SCAN", "starting_structure": "a calculated one, made by putting other elements into a structure from the Materials Project or the Crystallography Open Database and relaxing it with the learned potential PET-OMat"}, "values": {"conductivity_W_per_m_K": 2.6, "conductivity_by_axis_W_per_m_K": {"a": 2.3, "b": 2.3, "c": 3.1}, "isotopically_pure_conductivity_W_per_m_K": 2.6, "conductivity_in_100_nm_grains_W_per_m_K": 2.3, "conductivity_by_axis_within_one_100_nm_grain_W_per_m_K": {"a": 2.1, "b": 2.1, "c": 2.6}, "frequency_below_which_heat_is_carried_in_100_nm_grains_cm-1": {"50%": 71, "90%": 504}, "percent_of_heat_by_the_lowest_three_branches_in_100_nm_grains": 78, "lattice_thermal_diffusivity_mm2_per_s": 0.75, "isochoric_heat_capacity_MJ_per_m3_K": 3.46, "heat_carriers": {"median_free_path_nm": 9.2, "median_speed_km_per_s": 3.3, "median_lifetime_ps": 2.5, "percent_of_heat_capacity_that_carries_half_the_heat": 1.1}, "frequency_below_which_heat_is_carried_cm-1": {"50%": 62, "90%": 402}, "percent_of_heat_by_frequency_cm-1": {"0 to 100": 79, "100 to 200": 8, "200 to 300": 2, "300 to 400": 1, "400 to 500": 1, "500 to 600": 2, "600 to 700": 0, "700 to 800": 5, "over 800": 1}, "percent_of_heat_by_branch": {"1": 37, "2": 30, "3": 14, "4": 1, "5": 2, "6": 3, "7 to 24": 13}, "modes_that_carry_the_most_heat": [{"branch": 1, "at": "q = (1/11, 0, 0)", "equivalent_wavevectors": 6, "frequency_cm-1": 21, "speed_km_per_s": 4.1, "lifetime_ps": 20, "percent_of_heat": 6.4}, {"branch": 2, "at": "q = (1/11, 0, 0)", "equivalent_wavevectors": 6, "frequency_cm-1": 26, "speed_km_per_s": 5.0, "lifetime_ps": 11, "percent_of_heat": 5.3}, {"branch": 3, "at": "q = (1/11, 0, 0)", "equivalent_wavevectors": 6, "frequency_cm-1": 35, "speed_km_per_s": 5.7, "lifetime_ps": 4.7, "percent_of_heat": 2.9}, {"branch": 2, "at": "q = (0, 1/11, 1/3)", "equivalent_wavevectors": 6, "frequency_cm-1": 35, "speed_km_per_s": 4.1, "lifetime_ps": 7.8, "percent_of_heat": 2.6}, {"branch": 3, "at": "q = (0, 0, 1/3)", "equivalent_wavevectors": 2, "frequency_cm-1": 47, "speed_km_per_s": 5.3, "lifetime_ps": 10, "percent_of_heat": 2.5}, {"branch": 1, "at": "q = (1/11, 0, 1/3)", "equivalent_wavevectors": 6, "frequency_cm-1": 27, "speed_km_per_s": 2.4, "lifetime_ps": 16, "percent_of_heat": 1.9}, {"branch": 1, "at": "q = (0, 1/11, 1/3)", "equivalent_wavevectors": 6, "frequency_cm-1": 28, "speed_km_per_s": 2.7, "lifetime_ps": 12, "percent_of_heat": 1.8}, {"branch": 2, "at": "q = (1/11, 1/11, 1/3)", "equivalent_wavevectors": 6, "frequency_cm-1": 43, "speed_km_per_s": 3.7, "lifetime_ps": 6.9, "percent_of_heat": 1.5}], "heat_capacity_weighted_anharmonic_linewidth_percent_of_frequency": 6.0, "cubic_forces_at_classical_thermal_displacements_percent_of_harmonic": 20, "four_phonon_percent_of_heat_carrying_phonons_scattering": 21, "tunnelling_percent_of_conductivity": 18}, "ground_state": {"method": "r²SCAN", "program": "dft", "energy_above_hull_meV_per_atom": 0, "magnetic_order": "none"}, "notes_on_the_results": {"notes": ["The conductivity would be 24% higher without four-phonon scattering, and 1% higher in the relaxation-time approximation.", "Our own correction for the longest sound waves, which phono3py's mesh samples poorly, gives 10% of the conductivity.", "The grains' walls are taken to scatter every phonon. The conductivity in grains includes 0.46 W/(m K) of tunnelling, which was calculated again with the walls' scattering added to the modes' widths. The values by axis within one grain include tunnelling.", "Tunnelling isn't calculated again for the mean values without four-phonon scattering and with one isotope of each element, but is held at 0.46 W/(m K).", "By the fitted force constants, the lowest optical mode at Γ is 131 cm⁻¹, with 100% of its kinetic energy on F; and the lowest mode of the waves that double the cell, at q = (0, 1/2, 1), is 79 cm⁻¹, moving the atoms mostly perpendicular to c, with 45% of its kinetic energy on F, 41% on Zn and 14% on Si. A mode can be low because its atoms are heavy, so these shares needn't show which atom is held most loosely.", "At 600 K its phonons are strongly damped. Heat then also shifts their frequencies, which is left out, and can change the value by a third or more.", "A separate calculation of its harmonic spectrum, by frozen waves, found no imaginary mode at its own wavevectors."]}, "run_times": {"this_property": ["Drawing of randomly displaced supercells: 1 s on 4 vCPUs (Intel Xeon).", "r²SCAN single point, 174 runs: from 6 s (24 atoms, 12 k-points) to 18 s (40 atoms, 12 k-points) on 4 vCPUs (AMD EPYC), summing to 33 min.", "r²SCAN DFPT permittivity and Born charges with their ground state (8 atoms, 100 k-points, further k-points of its own for the field's response): 10 s on 4 vCPUs (AMD EPYC).", "phono3py and FourPhonon, phonon Boltzmann transport with three-phonon scattering and randomly sampled four-phonon processes, after a fit of force constants to given forces (8 atoms, 1,089 three-phonon q-points): 4.0 min on 16 vCPUs (AMD EPYC).", "Together these used 3.3 vCPU-hours."]}}